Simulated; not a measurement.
{"formula": "Cs2CdBrCl3", "space_group": "Immm", "property": "relaxed structure and formation energy", "method": {"name": "r²SCAN+rVV10", "program": "dft"}, "notes": ["A learned potential took the relaxation's first steps, and DFT finished it. No distortion of lower symmetry was looked for, except any that an order of spins or orbitals brings, so the crystal may be unstable against one.", "The hull is built from a list of measured and predicted phases of these elements, in the same method. Most of those were relaxed by a learned potential and then loosely by DFT, which in a few left the potential's cell as it was.", "A label such as Cl1 counts that element's sites, in the structure's order.", "The formation energy is relative to bcc Cs, hcp Cd, solid Br₂ and Cl₂ molecules.", "Our list of phases has no other structure of this formula, so none was compared.", "The gap of a halide in r²SCAN+rVV10 is typically 25 to 35% too narrow, by our tests."], "values": {"formation_energy_eV_per_atom": -1.9, "energy_above_hull_meV_per_atom": 28, "cohesive_energy_eV_per_atom": 3.09, "band_gap_eV": 3.41, "gap_is_direct": false, "least_direct_gap_eV": 4.01, "density_g_per_cm3": 3.87, "volume_Å3_per_atom": 34.6, "magnetic_order": "none", "dimensions_of_bonding": 3, "is_polar": false, "nearest_neighbours_Å": {"Cd–Cl": 2.61, "Cd–Br": 2.72, "Cs–Cl": 3.41}, "neighbours": {"Cs": "7 Cl (1 at 3.41, 2 at 3.66 and 4 at 3.78 Å) and 2 Br at 3.59 Å", "Cd": "4 Cl (2 at 2.61 and 2 at 2.63 Å) and 2 Br at 2.72 Å [CdCl₄Br₂ octahedron]", "Br": "2 Cd at 2.72 Å (180° apart) and 4 Cs at 3.59 Å", "Cl1": "2 Cd at 2.63 Å (180° apart) and 4 Cs at 3.66 Å", "Cl2": "1 Cd at 2.61 Å and 5 Cs (1 at 3.41 and 4 at 3.78 Å)"}, "lowest_mixture_of_other_formulas": [{"formula": "Cs2CdCl4", "space_group": "I4/mmm", "share_of_atoms": 0.5, "formation_energy_eV_per_atom": -2.007}, {"formula": "Cs2CdBr2Cl2", "space_group": "I4/mmm", "share_of_atoms": 0.5, "formation_energy_eV_per_atom": -1.849, "structure_is_from": "Alexandria"}], "energy_above_that_mixture_meV_per_atom": 28}, "structure": {"cell": {"a": 5.261, "b": 5.433, "c": 16.946}, "sites": [["Cs", "4i", 0, 0, 0.3556], ["Cd", "2a", 0, 0, 0], ["Br", "2d", 0.5, 0, 0.5], ["Cl", "2b", 0, 0.5, 0.5], ["Cl", "4i", 0, 0, 0.1542]], "relaxed_in": "r²SCAN+rVV10", "before_relaxation": {"source": "a calculated one from the Alexandria database", "space_group": "Immm", "cell": {"a": 5.415, "b": 5.568, "c": 17.144}, "sites": [["Cs", "4i", 0, 0, 0.356], ["Cd", "2a", 0, 0, 0], ["Br", "2d", 0.5, 0, 0.5], ["Cl", "2b", 0, 0.5, 0.5], ["Cl", "4i", 0, 0, 0.1528]]}}, "notes_on_the_results": {"notes": ["Through its 2 Br and 4 Cl, Cd shares corners with 4 Cd (Cd–Cl/Br–Cd 180°). That count leaves out Cs.", "No moments survive from a start with parallel spins.", "The band gap is indirect, from the zone-boundary point k = (0.5, 0.5, 0) to Γ. The least direct gap lies at Γ. Here k is in the reciprocal axes of the conventional cell."], "on_the_method": {"known_error": "On compounds with a large volume per atom in our tests, it missed measured formation enthalpies by 0.06 eV per atom and volumes by 1.7% on average. Its competing phases and elements may have used any of our builds. Put on one zero, their energies agreed within 0.13 meV per atom in nine of ten, but about one magnetic run in fifty ended in another state."}}, "run_times": {"relaxation_and_ground_state": ["The learned potential PET-MAD, first guess at the structure, which DFT may not use (7 atoms): 9 s on 4 vCPUs (AMD EPYC).", "r²SCAN+rVV10 single point, 2 runs (7 atoms): 10 s (36 k-points, spin-polarised) and 13 s (147 k-points) on 4 vCPUs.", "r²SCAN+rVV10 relaxation (7 atoms, 36 k-points, 6 steps): 11 s on 4 vCPUs (AMD EPYC).", "r²SCAN+rVV10 single point with band energies, 2 runs (7 atoms, 36 k-points): 6 s (bands at 9 k-points) and 10 s (bands at 63 k-points) on 4 vCPUs (AMD EPYC).", "Together these used 3.9 vCPU-minutes."]}}